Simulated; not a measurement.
{"material": "amorphous SiO₂/largely crystalline HfO₂ with an oxide layer of 50% Ga and 50% Sc, at 3.6×10¹⁴ cations/cm²", "family": "thinner and thicker dipole layers between amorphous silica and largely crystalline hafnia", "design": {"dopant": "Sc", "codopant": "Ga", "share": 50, "cations": 4}, "added_cations_1e14_per_cm2": {"Ga": 1.81, "Sc": 1.81}, "method": "Learned potentials made this structure. NEP89 quenched the two films, and PET-MAD relaxed them, and then, with every mass set to 25 u, melted the middle of the stack at 5000 K, held it at 3200 K for 4.5 ps, cooled it to 1400 K in 9 ps and then to 100 K, and relaxed it. r²SCAN at 500 eV (PAW, Γ point, dipole correction) then relaxed it for up to 12 steps, towards 0.12 eV/Å. Atoms tagged 0 stayed where the potentials put them, and those tagged 2 moved as one body. The undoped stacks' and crystalline oxides' values were calculated beforehand in the DFT code, with the same PAW files. A threshold shift is the vacuum step of a blank, which is the same stack with a layer of HfO₂, less this stack's. The blank's layer has as many cations as this one. What HSE06 adds to the blank is taken from a blank with eight. No cell was tested for whether bonds still join the silica to the hafnia.", "check_against_measurements": "At this dose the method failed its check. With La, Al and Y, mean shifts from the blank were 0.165 V off, where predicting no shift gives 0.166, though the three came out in the measured order. From the stack with no layer, which wasn't the check's zero, they were 0.05 V off. The measured values were interpolated or scaled from other doses, and the other elements and quantities are unchecked at this one. No measured shift was compared for Ga. Measured with Sc alone, in other stacks: −0.05 V for a whole film of its oxide, with fixed charge taken out (Adachi et al., ECS Transactions 11(4), 157, 2007).", "limits": "There is no silicon channel, gate metal or fixed charge, and the layer was put at the interface by hand. The potentials have no explicit long-range electrostatics. PET-MAD's energies favour large dipoles more than r²SCAN's do, so it probably exaggerates differences between layers. The slab's free faces can set its gap. The melt's height is fixed by an assumed volume for each oxide, which the added thickness mostly repeats.", "note": "This is one small glass. Its step scatters from glass to glass by 0.6 to 1.2 V, depending on the layer, so only the mean of many is a prediction. A state's shares are as the DFT code divides it among the atoms, and another division would give other shares.", "zero_of_the_shifts": "The blank only adds HfO₂ to HfO₂, which should shift nothing, yet its vacuum step lies 0.21 ± 0.05 V from that of the stack with no layer, for an unknown cause. So the zero of these shifts is unsure by about that much, and those from the blank were mostly more negative than the measured ones. This layer's mean shift is negative from the blank and positive from the stack with no layer, so the calculation doesn't show which way it moves a threshold.", "threshold_shift_of_all_cells_V": {"mean": -0.055, "standard_error": 0.077, "cells": 127, "mean_from_the_stack_with_no_layer": 0.153}, "r2SCAN": {"vacuum_step_hafnia_less_silica_eV": -1.493, "slab_gap_eV": 3.944, "highest_filled_state_shares": {"Si": 0.0, "O": 0.95, "Hf": 0.05, "Ga": 0.0, "Sc": 0.0}, "lowest_empty_state_shares": {"Si": 0.0, "O": 0.38, "Hf": 0.57, "Ga": 0.01, "Sc": 0.04}, "threshold_shift_V": 0.827, "largest_force_left_eV_per_angstrom": 0.185, "dopants": {"Ga": {"effective_coordination_number": 3.89, "oxygen_bond_angstrom": 1.825, "share_of_its_oxygens_on_Si": 0.38, "share_of_its_oxygens_on_Hf": 0.62}, "Sc": {"effective_coordination_number": 4.75, "oxygen_bond_angstrom": 2.071, "share_of_its_oxygens_on_Si": 0.3, "share_of_its_oxygens_on_Hf": 0.8}}, "Si_O_Si_bridges": 42, "oxygens_on_one_Si": 12, "O_O_bonds": 0}, "structure_from_the_learned_potentials": {"cell_angstrom": [10.5, 10.5, 28.0], "elements": "Si O Si O O O O O O Si O O Si O O O Si O O O Si O O O Si O O O O O Si O Si Si Si Si Si Si O O O O O Si Si O O O Si O O Si O Si Si O O Si O Si O O O O Si O O O O O Si O O O O Hf O O O O Hf O O Hf O Hf Hf O O O O O Hf O Hf O Hf O Hf Hf Hf O Hf O Hf O Hf O Hf O O Hf O O Hf O Hf O O O O O O Hf Hf Hf Hf O O O O Hf O O O O O O O O O Hf O O Ga O O O O Ga O Sc Sc O", "tags": "1101011001111011100000001111101011110001110010010010100110011011100100011222211212221212111121121112121222112221121122111211122112222222111122121111111111", "positions_angstrom": [[2.529, 6.854, 13.542], [2.78, 0.225, 10.236], [9.562, 9.841, 6.754], [10.15, 6.885, 11.67], [8.583, 8.67, 6.146], [9.993, 1.98, 12.778], [8.386, 0.076, 12.251], [3.155, 3.699, 8.309], [9.185, 4.072, 6.049], [6.135, 3.048, 12.207], [3.974, 8.318, 10.226], [0.518, 9.085, 12.536], [7.928, 8.013, 9.886], [2.905, 9.26, 8.042], [4.866, 9.017, 16.012], [6.226, 2.61, 10.658], [2.744, 9.21, 9.641], [1.441, 1.63, 7.745], [7.373, 2.01, 6.229], [2.531, 6.176, 7.759], [7.741, 3.559, 6.68], [5.068, 5.57, 8.039], [2.299, 7.861, 5.818], [6.284, 1.317, 8.5], [1.734, 1.278, 10.881], [1.588, 2.691, 10.072], [9.371, 8.764, 10.161], [7.328, 2.83, 13.268], [5.973, 5.518, 14.471], [8.574, 0.166, 7.771], [6.1, 5.914, 12.912], [7.752, 3.458, 8.336], [3.858, 6.953, 11.081], [7.242, 2.324, 9.445], [4.418, 9.262, 14.494], [9.366, 1.093, 11.5], [7.122, 0.737, 7.244], [2.515, 6.272, 6.142], [0.587, 4.054, 7.765], [10.278, 4.045, 14.437], [0.27, 0.586, 10.842], [3.666, 5.642, 10.153], [2.121, 0.061, 5.841], [1.067, 1.28, 6.176], [8.79, 6.028, 11.539], [4.037, 5.784, 5.665], [10.129, 0.573, 5.842], [1.381, 8.458, 10.071], [3.575, 5.255, 8.593], [0.416, 9.106, 7.266], [5.775, 9.127, 13.636], [7.108, 8.424, 6.845], [9.038, 4.492, 11.714], [5.492, 5.781, 6.478], [1.964, 9.177, 6.716], [6.966, 8.598, 11.013], [5.03, 6.91, 12.211], [1.657, 3.068, 8.481], [7.347, 8.009, 8.404], [3.52, 1.672, 13.488], [8.119, 6.404, 10.134], [6.373, 9.893, 6.686], [0.935, 0.038, 15.336], [2.856, 2.642, 14.629], [0.156, 8.355, 11.114], [0.985, 2.749, 5.467], [1.237, 5.369, 5.593], [8.579, 1.816, 10.261], [6.233, 7.219, 6.212], [6.572, 4.59, 6.152], [0.334, 4.105, 6.164], [3.166, 8.22, 14.18], [3.81, 0.226, 14.128], [2.0, 8.28, 20.713], [0.236, 3.347, 22.528], [3.748, 7.166, 20.999], [5.494, 5.76, 20.514], [2.584, 1.867, 17.78], [5.142, 1.122, 16.953], [7.253, 0.54, 22.465], [4.928, 9.916, 17.72], [3.744, 3.351, 22.526], [0.243, 0.538, 22.47], [3.742, 1.915, 21.001], [7.648, 6.582, 12.723], [0.248, 7.164, 21.006], [8.969, 5.956, 18.375], [7.24, 3.349, 22.524], [0.336, 1.926, 18.944], [0.355, 9.387, 18.524], [8.008, 7.652, 18.677], [0.348, 2.29, 16.424], [8.991, 4.499, 22.101], [7.842, 3.028, 16.289], [4.892, 5.528, 18.345], [1.987, 0.503, 20.516], [8.687, 9.594, 18.768], [2.796, 9.697, 17.771], [3.78, 4.528, 15.564], [1.99, 4.498, 22.101], [1.757, 3.498, 18.326], [5.492, 3.031, 20.706], [1.113, 0.503, 17.443], [3.741, 5.79, 22.467], [0.238, 1.913, 20.999], [3.755, 8.598, 22.528], [0.336, 8.792, 14.501], [0.244, 6.863, 18.919], [5.493, 4.5, 22.095], [7.248, 8.599, 22.526], [5.499, 8.283, 20.704], [7.543, 8.943, 12.891], [1.933, 4.615, 16.504], [8.991, 5.759, 20.52], [1.806, 7.958, 18.164], [4.212, 6.115, 16.592], [9.001, 9.751, 22.097], [9.002, 8.281, 20.712], [9.278, 0.452, 17.405], [5.37, 3.865, 16.689], [7.408, 2.226, 18.805], [0.253, 8.596, 22.533], [0.982, 7.552, 16.364], [0.374, 5.582, 15.636], [9.186, 2.45, 17.723], [7.244, 1.915, 20.995], [5.501, 9.748, 22.096], [6.994, 5.308, 18.023], [3.584, 4.182, 18.797], [5.496, 0.506, 20.514], [7.239, 5.792, 22.473], [7.248, 7.166, 21.0], [3.745, 0.54, 22.469], [1.99, 3.027, 20.716], [8.997, 0.506, 20.509], [1.985, 5.755, 20.518], [8.935, 8.652, 14.366], [6.792, 9.852, 18.372], [3.703, 7.193, 18.883], [5.92, 4.627, 11.999], [0.242, 5.788, 22.478], [2.0, 9.749, 22.101], [0.965, 6.767, 14.048], [8.99, 3.033, 20.708], [6.309, 2.388, 17.328], [2.495, 6.998, 11.953], [9.004, 5.896, 16.275], [2.258, 1.563, 12.424], [10.187, 4.27, 18.101], [9.023, 3.488, 13.189], [4.813, 2.347, 12.839], [7.14, 4.891, 16.024], [0.807, 2.069, 14.554], [3.185, 5.464, 13.956]]}, "structure_after_r2SCAN": {"cell_angstrom": [10.5, 10.5, 28.0], "elements": "Si O Si O O O O O O Si O O Si O O O Si O O O Si O O O Si O O O O O Si O Si Si Si Si Si Si O O O O O Si Si O O O Si O O Si O Si Si O O Si O Si O O O O Si O O O O O Si O O O O Hf O O O O Hf O O Hf O Hf Hf O O O O O Hf O Hf O Hf O Hf Hf Hf O Hf O Hf O Hf O Hf O O Hf O O Hf O Hf O O O O O O Hf Hf Hf Hf O O O O Hf O O O O O O O O O Hf O O Ga O O O O Ga O Sc Sc O", "tags": "1101011001111011100000001111101011110001110010010010100110011011100100011222211212221212111121121112121222112221121122111211122112222222111122121111111111", "positions_angstrom": [[2.226, 6.883, 13.516], [2.564, 0.251, 10.24], [9.562, 9.841, 6.754], [10.004, 6.856, 11.657], [8.583, 8.67, 6.146], [9.699, 2.022, 12.838], [8.168, 0.081, 12.266], [3.155, 3.699, 8.309], [9.185, 4.072, 6.049], [5.818, 3.08, 12.114], [3.784, 8.367, 10.252], [0.363, 9.093, 12.533], [7.784, 8.03, 9.921], [2.905, 9.26, 8.042], [4.383, 9.158, 16.076], [5.998, 2.722, 10.55], [2.576, 9.242, 9.628], [1.441, 1.63, 7.745], [7.373, 2.01, 6.229], [2.531, 6.176, 7.759], [7.741, 3.559, 6.68], [5.068, 5.57, 8.039], [2.299, 7.861, 5.818], [6.284, 1.317, 8.5], [1.518, 1.306, 10.876], [1.484, 2.719, 10.063], [9.204, 8.782, 10.234], [6.978, 2.737, 13.175], [5.624, 5.736, 14.388], [8.574, 0.166, 7.771], [5.878, 5.995, 12.839], [7.752, 3.458, 8.336], [3.643, 6.994, 11.072], [7.124, 2.386, 9.442], [4.114, 9.305, 14.499], [9.146, 1.115, 11.547], [7.122, 0.737, 7.244], [2.515, 6.272, 6.142], [0.587, 4.054, 7.765], [9.796, 4.132, 14.474], [0.045, 0.651, 10.86], [3.564, 5.673, 10.144], [2.121, 0.061, 5.841], [1.067, 1.28, 6.176], [8.616, 6.037, 11.553], [4.037, 5.784, 5.665], [10.129, 0.573, 5.842], [1.196, 8.495, 10.027], [3.575, 5.255, 8.593], [0.416, 9.106, 7.266], [5.532, 9.127, 13.748], [7.108, 8.424, 6.845], [8.783, 4.491, 11.736], [5.492, 5.781, 6.478], [1.964, 9.177, 6.716], [6.768, 8.628, 10.994], [4.841, 7.005, 12.152], [1.657, 3.068, 8.481], [7.347, 8.009, 8.404], [3.225, 1.723, 13.459], [7.944, 6.421, 10.157], [6.373, 9.893, 6.686], [0.528, 0.224, 15.344], [2.553, 2.678, 14.625], [0.011, 8.342, 11.127], [0.985, 2.749, 5.467], [1.237, 5.369, 5.593], [8.38, 1.876, 10.339], [6.233, 7.219, 6.212], [6.572, 4.59, 6.152], [0.334, 4.105, 6.164], [2.883, 8.254, 14.137], [3.552, 0.273, 14.059], [1.16, 8.558, 20.604], [-0.603, 3.625, 22.42], [2.909, 7.445, 20.891], [4.655, 6.038, 20.405], [2.034, 2.118, 18.127], [4.597, 1.32, 16.811], [6.413, 0.818, 22.356], [4.29, 10.182, 17.71], [2.905, 3.629, 22.418], [-0.596, 0.816, 22.362], [2.903, 2.194, 20.893], [7.45, 6.618, 12.706], [-0.591, 7.442, 20.898], [8.327, 6.398, 18.174], [6.401, 3.628, 22.415], [-0.458, 2.269, 18.847], [-0.3, 9.767, 18.484], [7.931, 8.227, 17.783], [-0.03, 2.506, 16.424], [8.151, 4.778, 21.993], [7.17, 3.399, 16.156], [4.17, 5.878, 18.263], [1.147, 0.782, 20.408], [8.027, 10.015, 18.504], [2.182, 9.952, 17.732], [3.194, 4.628, 15.556], [1.151, 4.777, 21.993], [1.077, 3.802, 18.297], [4.653, 3.309, 20.598], [0.599, 0.805, 17.507], [2.902, 6.069, 22.359], [-0.601, 2.191, 20.891], [2.915, 8.877, 22.419], [0.071, 8.895, 14.51], [-0.44, 7.158, 18.881], [4.654, 4.779, 21.987], [6.409, 8.878, 22.417], [4.66, 8.562, 20.596], [7.27, 8.971, 12.891], [1.381, 4.759, 16.393], [8.152, 6.038, 20.412], [1.084, 8.267, 18.142], [3.618, 6.325, 16.431], [8.162, 10.03, 21.988], [8.162, 8.559, 20.604], [8.579, 0.803, 17.118], [4.769, 4.159, 16.816], [6.822, 2.462, 18.643], [-0.586, 8.874, 22.425], [0.377, 7.737, 16.349], [-0.249, 5.7, 15.631], [8.585, 2.764, 17.451], [6.404, 2.194, 20.887], [4.662, 10.027, 21.988], [6.297, 5.965, 18.076], [2.823, 4.586, 18.748], [4.656, 0.785, 20.405], [6.4, 6.07, 22.365], [6.409, 7.445, 20.892], [2.906, 0.818, 22.361], [1.15, 3.306, 20.608], [8.158, 0.784, 20.401], [1.145, 6.033, 20.409], [8.702, 8.651, 14.298], [6.046, 9.915, 18.544], [2.935, 7.483, 18.776], [5.696, 4.676, 11.99], [-0.597, 6.066, 22.37], [1.16, 10.027, 21.993], [0.696, 6.808, 14.109], [8.151, 3.312, 20.599], [5.709, 2.627, 17.202], [2.26, 7.017, 11.918], [8.325, 6.103, 16.106], [1.941, 1.593, 12.441], [9.606, 4.676, 17.74], [8.619, 3.494, 13.208], [4.456, 2.412, 12.701], [6.462, 5.297, 16.06], [0.474, 2.146, 14.531], [2.908, 5.47, 13.836]]}, "run_times": ["melt and quench of 2 cells with the learned potential PET-MAD, 64 runs (154 atoms): 1,962 to 5,348 s each on 4 vCPUs (AMD EPYC, Intel Xeon).", "r²SCAN relaxation, 128 runs (154 atoms): 89 to 797 s each on 16 vCPUs (AMD EPYC, Intel Xeon).", "HSE06 single point, 4 runs (154 atoms): 390 to 873 s each on 16 vCPUs (AMD EPYC, Intel Xeon)."]}